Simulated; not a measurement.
{"formula": "MoPd12Al3", "space_group": "P4/mmm", "property": "plasma frequency and Fermi velocity", "method": {"name": "r²SCAN", "program": "The DFT code and BoltzTraP2 26.3.1", "known_error": "In our tests on 28 metals, its plasma frequencies missed the measured ones by 13% in the median and were mostly too high, most of all in the magnets Fe and FeSn, at 1.7 and 2.6 times the measured."}, "notes": ["BoltzTraP2 interpolated the bands from 1467 irreducible k-points. The sums over the Fermi surface are at 300 K, without spin–orbit coupling. The plasma frequency is Drude's, unscreened. All electrons are taken to have one mean free path λ, which isn't calculated. Correlations that make electrons heavier are left out.", "These are the figures of the magnetic order that is given, and can change much with that order."], "caution": "The crystal's structure or ground state is in some doubt; see the notes after the results.", "values": {"plasma_frequency_eV": 3.18, "rms_fermi_velocity_1e5_m_per_s": 3.13, "resistivity_times_mean_free_path_1e-16_ohm_m2": 17.5, "lowest_plasma_frequency_eV": 2.06, "highest_plasma_frequency_eV": 3.61, "resistivity_times_mean_free_path_along_best_axis_1e-16_ohm_m2": 14.2, "resistivity_times_mean_free_path_along_worst_axis_1e-16_ohm_m2": 32.2, "spin_polarisation_of_current_percent": 1}, "structure": {"cell": {"a": 3.877, "c": 15.552}, "sites": [["Mo", "1a", 0, 0, 0], ["Pd", "1c", 0.5, 0.5, 0], ["Pd", "1d", 0.5, 0.5, 0.5], ["Pd", "2h", 0.5, 0.5, 0.2489], ["Pd", "4i", 0, 0.5, 0.1234], ["Pd", "4i", 0, 0.5, 0.3754], ["Al", "1b", 0, 0, 0.5], ["Al", "2g", 0, 0, 0.2589]], "relaxed_in": "r²SCAN", "starting_structure": "a calculated one from the Alexandria database"}, "ground_state": {"method": "r²SCAN", "program": "dft", "energy_above_hull_meV_per_atom": 34, "magnetic_order": "ferromagnetic", "kind_of_order_is_decided_in_this_method": false}, "notes_on_the_results": {"notes": ["The plasma frequency is 3.61 eV in the ab plane and 2.06 along c, with a root mean square of 3.18.", "The resistivity times λ is 14.2 × 10⁻¹⁶ Ω m² in the ab plane and 32.2 along c, with a harmonic mean of 17.5.", "The mean plasma frequency is 2.26 eV for the majority spin and 2.23 eV for the minority spin, which add in squares. In these sums the two spins have 0.33 and 0.24 states per eV and atom, with root-mean-square velocities of 2.93 and 3.39 × 10⁵ m/s. With one relaxation time, the current's spin polarisation is 1%, in favour of the majority spin.", "The remaining notes are on the crystal's structure and ground state.", "The magnetic order is undecided, since the lowest states are too close to rank with confidence. DFT often gives a metal weak moments that the real one lacks, so this one's may not be real."]}, "run_times": {"this_property": ["r²SCAN single point with band energies, 14 runs (16 atoms, 1,152 k-points, spin-polarised): from 27 s (bands at 44 k-points) to 1.9 min (bands at 293 k-points) on 16 vCPUs, summing to 15 min.", "BoltzTraP2, band interpolation and Boltzmann transport, 5 runs (16 atoms): from 4 s (24 bands, 44 irreducible k-points) to 24 s (26 bands, 1,467 irreducible k-points) on 4 vCPUs (Intel Xeon), summing to 48 s.", "Together these used 4.1 vCPU-hours."]}}